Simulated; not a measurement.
{"formula": "Ag2BeSnS4", "space_group": "I-4", "property": "shifts of the vibrations at Γ with pressure", "method": {"name": "harmonic modes at Γ, from force constants by perturbation theory in r²SCAN, in cells with 2% less and more volume, with the shape and atoms relaxed", "program": "The DFT code, with our own scripts for the modes and their slopes", "known_error": "In our tests on 14 insulators without moments, half of 62 measured slopes, all under 10 cm⁻¹ per GPa, were met within 0.4, and nine in ten within 1.1."}, "notes": ["A Grüneisen parameter is −d ln ν/d ln V, and a slope is that times the frequency over the bulk modulus, both at zero pressure and 0 K.", "Under 50 cm⁻¹ neither a Grüneisen parameter nor a slope counts as a value, since a small error in the forces can change them much.", "In our tests, two codes' Grüneisen parameters differed by up to 0.15 for lines above 170 cm⁻¹, and mostly by up to 0.4 for those from 90 to 150, and none under 90 was compared. For a line near 90 cm⁻¹ that pressure softens fast, they were −5.9 and −4.4.", "Polar modes are taken at their transverse frequencies.", "The values leave out spin–orbit coupling.", "The remaining notes are on the crystal's structure and ground state.", "r²SCAN puts Cu's and Ag's filled d levels too high, so such a compound's gap is typically 0.6 to 1.1 eV too narrow, and can close."], "values": {"highest_mode_slope_cm-1_per_GPa": 14.2, "highest_mode_gruneisen_parameter": 1.86, "least_gruneisen_parameter_of_modes_from_50_cm-1": 0.7, "modes": [{"frequency_cm-1": 36, "symmetry": "E", "allowed_in": "Raman and infrared", "gruneisen_parameter": null, "slope_cm-1_per_GPa": null, "kinetic_energy_and_motion": "Ag 82%"}, {"frequency_cm-1": 56, "symmetry": "B", "allowed_in": "Raman and infrared", "gruneisen_parameter": 1.4, "slope_cm-1_per_GPa": 1.2, "kinetic_energy_and_motion": "Ag 95%"}, {"frequency_cm-1": 66, "symmetry": "B", "allowed_in": "Raman and infrared", "gruneisen_parameter": 0.9, "slope_cm-1_per_GPa": 0.9, "kinetic_energy_and_motion": "Ag 48%, Sn 38%"}, {"frequency_cm-1": 97, "symmetry": "E", "allowed_in": "Raman and infrared", "gruneisen_parameter": 1.3, "slope_cm-1_per_GPa": 1.9, "kinetic_energy_and_motion": "Ag 48%, Sn 38%"}, {"frequency_cm-1": 186, "symmetry": "E", "allowed_in": "Raman and infrared", "gruneisen_parameter": 1.32, "slope_cm-1_per_GPa": 3.7, "kinetic_energy_and_motion": "S 65%; stretches Ag–S"}, {"frequency_cm-1": 196, "symmetry": "B", "allowed_in": "Raman and infrared", "gruneisen_parameter": 1.37, "slope_cm-1_per_GPa": 4.0, "kinetic_energy_and_motion": "S 73%, Sn 18%; stretches Ag–S"}, {"frequency_cm-1": 224, "symmetry": "E", "allowed_in": "Raman and infrared", "gruneisen_parameter": 1.73, "slope_cm-1_per_GPa": 5.9, "kinetic_energy_and_motion": "S 85%; stretches Ag–S"}, {"frequency_cm-1": 241, "symmetry": "A", "allowed_in": "Raman", "gruneisen_parameter": 1.41, "slope_cm-1_per_GPa": 5.1, "kinetic_energy_and_motion": "S 100%; bends BeS₄ groups"}, {"frequency_cm-1": 258, "symmetry": "B", "allowed_in": "Raman and infrared", "gruneisen_parameter": 0.7, "slope_cm-1_per_GPa": 2.7, "kinetic_energy_and_motion": "S 87%; bends BeS₄ groups"}, {"frequency_cm-1": 282, "symmetry": "A", "allowed_in": "Raman", "gruneisen_parameter": 1.43, "slope_cm-1_per_GPa": 6.1, "kinetic_energy_and_motion": "S 100%; stretches Ag–S"}, {"frequency_cm-1": 341, "symmetry": "A", "allowed_in": "Raman", "gruneisen_parameter": 1.1, "slope_cm-1_per_GPa": 5.7, "kinetic_energy_and_motion": "S 100%; stretches Be–S symmetrically"}, {"frequency_cm-1": 344, "symmetry": "E", "allowed_in": "Raman and infrared", "gruneisen_parameter": 1.12, "slope_cm-1_per_GPa": 5.8, "kinetic_energy_and_motion": "S 83%, Sn 17%; stretches Sn–S"}, {"frequency_cm-1": 347, "symmetry": "B", "allowed_in": "Raman and infrared", "gruneisen_parameter": 1.16, "slope_cm-1_per_GPa": 6.1, "kinetic_energy_and_motion": "S 82%, Sn 17%; bends BeS₄ groups"}, {"frequency_cm-1": 471, "symmetry": "B", "allowed_in": "Raman and infrared", "gruneisen_parameter": 1.83, "slope_cm-1_per_GPa": 13.0, "kinetic_energy_and_motion": "Be 85%; stretches Be–S antisymmetrically"}, {"frequency_cm-1": 505, "symmetry": "E", "allowed_in": "Raman and infrared", "gruneisen_parameter": 1.86, "slope_cm-1_per_GPa": 14.2, "kinetic_energy_and_motion": "Be 86%; stretches Be–S antisymmetrically"}], "bulk_modulus_GPa": 66, "percent_change_of_axes_for_1_percent_of_volume": {"a": 0.28, "c": 0.44}}, "structure": {"cell": {"a": 5.734, "c": 10.32}, "sites": [["Ag", "2a", 0, 0, 0], ["Ag", "2c", 0, 0.5, 0.25], ["Be", "2b", 0, 0, 0.5], ["Sn", "2d", 0, 0.5, 0.75], ["S", "8g", 0.2079, 0.2273, 0.6133]], "relaxed_in": "r²SCAN", "starting_structure": "a calculated one from the Alexandria database"}, "ground_state": {"method": "r²SCAN", "program": "dft", "energy_above_hull_meV_per_atom": 2, "magnetic_order": "none"}, "notes_on_the_results": {"notes": ["A separate calculation of its harmonic spectrum, by frozen waves, found no imaginary mode at its own wavevectors."]}, "run_times": {"this_property": ["r²SCAN relaxation in a fixed cell, 7 runs (8 atoms, 245 k-points): from 6 s (1 step) to 13 s (3 steps) on 16 vCPUs (AMD EPYC), summing to 64 s.", "r²SCAN DFPT Γ-point phonons with their ground state, 4 runs (8 atoms): from 19 s (128 k-points) to 58 s (576 k-points) on 16 vCPUs (AMD EPYC), summing to 3.2 min.", "Together these used 68 vCPU-minutes."]}}